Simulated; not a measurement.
{"formula": "InGa2As3", "space_group": "Cc", "property": "point defect", "of": {"defect": "As on In's site"}, "method": {"name": "DD-RSH-CAM supercell at one k-point, with the atoms held where r²SCAN+rVV10 left them after a search in PBEsol, and corrected for its size", "program": "VASP 6.6.1, with our DFT code for the band gap and the permittivities, and pydefect 0.10.1 for the correction", "known_error": "This sort of defect wasn't checked systematically, but donors' levels deeper than 0.1 eV were 0.4 eV from measured ones on average, and anion vacancies' 0.2 eV."}, "notes": ["Charges from +2 to −4 were calculated, in a supercell of 48 atoms whose images lie 10.8 Å apart. There, at one mean-value k-point, away from Γ, VASP relaxed 25 defect structures with PBEsol, and then, with r²SCAN+rVV10, the best at each charge that the defect held. A relaxation stops, often at its first step in the second functional, once it is predicted to gain under 4 meV more in the first or 8 meV in the second, and that gain is counted. One that runs out of steps may have up to 50 meV left. The size correction (after Kumagai and Oba) uses a static permittivity of 14.3 to 14.4 by axis.", "Only the nearest neighbours are listed, so longer bonds may be left out."], "caution": "Some of these results are doubtful; see the notes after them.", "values": {"host_band_gap_eV": 1.15, "stable_charges": [2, 1, 0], "transition_levels": [{"charges": "+2/+1", "above_valence_band_eV": 0.5, "below_conduction_band_eV": 0.65}, {"charges": "+1/0", "above_valence_band_eV": 0.84, "below_conduction_band_eV": 0.31}]}, "structure": {"cell": {"a": 7.085, "b": 12.295, "c": 7.073, "beta": 109.27}, "sites": [["In", "4a", 0, 0.086, 0], ["Ga", "4a", 0.0003, 0.417, -0.0001], ["Ga", "4a", 0.4992, 0.246, -0.0006], ["As", "4a", 0.364, 0.4071, 0.1102], ["As", "4a", 0.3675, 0.2399, 0.6302], ["As", "4a", 0.3918, 0.0817, 0.1321]], "relaxed_in": "r²SCAN+rVV10", "starting_structure": "a calculated one from the Alexandria database"}, "ground_state": {"method": "r²SCAN+rVV10", "program": "our DFT code", "energy_above_hull_meV_per_atom": 11, "magnetic_order": "none"}, "notes_on_the_results": {"notes": ["VASP then ran DD-RSH-CAM on three of the defect's structures and on the perfect cell, with the atoms held. Those are the states that were stable in r²SCAN or might become so, and the hybrid hasn't tested any other charge. The valence-band top is the perfect cell's highest level, moved by r²SCAN's step from its k-point to the true top, and the gap of 1.2 eV is DD-RSH-CAM's by our DFT code. DD-RSH-CAM's share of exact exchange falls from 100% at short range to 8% at long range, which is the inverse of the crystal's electronic permittivity, and is half way between at 0.4 Å.", "As the Fermi level rises through the gap, the defect's charge goes from +2 to +1, then 0. (+2/+1) lies 0.50 eV above the valence-band top and 0.65 eV below the conduction-band bottom. (+1/0) lies 0.84 eV above the valence-band top and 0.31 eV below the conduction-band bottom. No negative state was found to be stable in the gap.", "Counting from the valence-band top, the study from r²SCAN+rVV10's energies, in HSE06's gap of 1.0 eV, has (+2/+1) at 0.28 eV; (+1/0) at 0.66 eV. That puts (+2/+1) 0.72 eV and (+1/0) 0.35 eV below HSE06's conduction-band bottom.", "At a charge of +2, it has 4 As at 2.47 to 2.52 Å, where In had 4 As at 2.62 Å. At a charge of +1, with one unpaired electron and 78% of the atoms' spin on five As, it has 4 As at 2.51 to 2.60 Å, where In had 4 As at 2.62 Å. At a charge of 0, it has 4 As at 2.56 to 2.72 Å, where In had 4 As at 2.62 Å.", "Not every starting structure settled in the search for a distortion that traps an electron at a charge of +2, so a lower state at a charge of +1 may have been missed.", "The remaining notes are on the crystal's structure and ground state.", "At its size, the gap in r²SCAN+rVV10 is typically 20 to 40% too narrow, by our tests, and can be under half the real one."]}, "run_times": {"this_property": ["Our DFT code, r²SCAN DFPT permittivity and Born charges with their ground state (12 atoms, 135 k-points, further k-points of its own for the field's response): 2.9 min on 16 vCPUs (AMD EPYC).", "Our DFT code, RPA@r²SCAN dielectric matrix at one q-point with its ground state (12 atoms, 3 k-points, 1,213 empty bands, 150 eV screening cutoff): 49 s on 16 vCPUs (AMD EPYC).", "Our DFT code, DD-RSH-CAM single point (12 atoms, 4×4×4 k-mesh): 4.7 min on 16 vCPUs (AMD EPYC).", "Our DFT code, DD-RSH-CAM's screened stand-in single point with band energies (12 atoms, 4×4×4 k-mesh, bands at 2 k-points): 5.9 min on 16 vCPUs (AMD EPYC).", "Our DFT code, r²SCAN single point, 2 runs (12 atoms): 11 s (36 k-points) and 29 s (135 k-points) on 4 vCPUs (AMD EPYC).", "Our DFT code, r²SCAN single point with band energies (12 atoms, 100 k-points, bands at 150 k-points): 32 s on 16 vCPUs (AMD EPYC).", "Our DFT code, r²SCAN single point with band energies, 2 runs (12 atoms): 19 s (4×4×4 k-mesh, bands at 4 k-points) and 25 s (100 k-points, bands at 5 k-points) on 4 vCPUs (AMD EPYC).", "Our DFT code, HSE06 single point with band energies (12 atoms, 4×4×4 k-mesh, bands at 2 k-points): 3.1 min on 16 vCPUs (AMD EPYC).", "Our DFT code, r²SCAN DFPT Γ-point phonons, permittivity and Born charges with their ground state (12 atoms, 135 k-points, further k-points of its own for the field's response): 3.8 min on 16 vCPUs (AMD EPYC).", "pydefect, finite-size charge corrections, 29 runs: 2 to 3 s each on 4 vCPUs (AMD EPYC), summing to 72 s.", "Its runs, timed or not, include those on the perfect crystal, and the semilocal search for the defect's structures."]}}